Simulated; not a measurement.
{"formula": "NiV3(PO4)6", "space_group": "P1", "property": "effective masses", "method": {"name": "r²SCAN+U without spin–orbit coupling or phonons, as the bare bands' conductivity masses, averaged over each edge's carriers at 300 K", "program": "The DFT code and BoltzTraP2 26.3.1"}, "notes": ["A carrier's mass is the harmonic mean over directions.", "The distance to the next band is the least at one k-point, among the states within 0.1 eV of the edge.", "A density-of-states mass is that of one band with both spins which would hold as many carriers.", "The moments are held in their order, which a real crystal may have lost at 300 K. Another order, even of nearly the same energy, can halve or double a heavy mass.", "Values are capped at 50 mₑ. A heavier mass is only rough, and the interpolation's noise can make it far too light.", "These masses can depend strongly on the U, and with the same U two codes differed by a quarter in one of our tests. Real carriers in such a crystal may hop as small polarons, which are left out.", "Coordinates of k are in the reciprocal axes of the conventional cell.", "The remaining notes are on the crystal's structure and ground state.", "In our tests on oxides, the gap in r²SCAN with a U missed measured ones by 0.5 eV on average, and was about as often too wide as too narrow.", "r²SCAN+U can choose the wrong magnetic order, or give one to a crystal that really has none.", "With a U, an order of the d orbitals can distort a crystal far more than it really does."], "caution": "Some of these results are doubtful; see the notes after them.", "values": {"electron_mass_mₑ": 1.7, "electron_masses_by_direction_mₑ": {"at 2° from c": 1.0, "at 2° from a": 1.3, "normal to the ac plane": "over 50"}, "electron_density_of_states_mass_mₑ": 1.7, "effective_density_of_conduction_states_at_300_K_per_cm3": 5.8e+19, "conduction_bottom_at": "zone-boundary point k = (0, 0.5, 0)", "distance_to_the_next_conduction_band_of_its_spin_eV": 0.75, "distance_to_the_conduction_bottom_of_the_other_spin_eV": 0.85, "hole_mass_mₑ": 5.3, "hole_masses_by_direction_mₑ": {"at 16° from the normal to the ac plane": 3.3, "at 7° from c": 5.6, "at 17° from a": 12}, "hole_density_of_states_mass_mₑ": 4.9, "effective_density_of_valence_states_at_300_K_per_cm3": 2.7e+20, "valence_top_at": "near k = (0.19, −0.24, 0)", "distance_to_the_next_valence_band_of_its_spin_eV": 0.28, "distance_to_the_valence_top_of_the_other_spin_eV": 0.37}, "structure": {"cell": {"a": 8.195, "b": 8.241, "c": 8.537, "alpha": 61.47, "beta": 89.79, "gamma": 60.5}, "sites": [["Ni", "1a", 0, 0, 0], ["V", "1a", 0.2161, 0.5616, 0.6549], ["V", "1a", 0.4918, 0.0112, 0.4852], ["V", "1a", 0.7108, 0.5732, 0.1382], ["P", "1a", 0.1052, 0.0693, 0.3093], ["P", "1a", 0.3221, 0.0672, 0.8227], ["P", "1a", 0.3811, 0.5059, 0.3152], ["P", "1a", 0.604, 0.5118, 0.8162], ["P", "1a", 0.8241, 0.7956, 0.3127], ["P", "1a", 0.8843, 0.7929, 0.8181], ["O", "1a", 0.0861, 0.6546, 0.7982], ["O", "1a", 0.1286, 0.0445, 0.1443], ["O", "1a", 0.1484, 0.8619, 0.49], ["O", "1a", 0.1613, 0.0256, 0.8392], ["O", "1a", 0.1954, 0.6702, 0.1571], ["O", "1a", 0.2553, 0.1223, 0.3377], ["O", "1a", 0.2562, 0.2903, 0.8025], ["O", "1a", 0.3563, 0.4853, 0.5008], ["O", "1a", 0.3636, 0.0973, 0.6382], ["O", "1a", 0.4431, 0.4689, 0.7973], ["O", "1a", 0.4663, 0.2756, 0.345], ["O", "1a", 0.5141, 0.8887, 0.9853], ["O", "1a", 0.5298, 0.7385, 0.6357], ["O", "1a", 0.5481, 0.5469, 0.2822], ["O", "1a", 0.5871, 0.544, 0.9816], ["O", "1a", 0.6229, 0.9167, 0.3406], ["O", "1a", 0.7304, 0.9053, 0.6372], ["O", "1a", 0.8022, 0.3376, 0.8376], ["O", "1a", 0.8263, 0.6295, 0.274], ["O", "1a", 0.8344, 0.9783, 0.1534], ["O", "1a", 0.8631, 0.617, 0.9802], ["O", "1a", 0.8642, 0.9697, 0.8436], ["O", "1a", 0.901, 0.2701, 0.2728], ["O", "1a", 0.986, 0.6545, 0.497]], "relaxed_in": "r²SCAN+U (U = 2.4 eV on Ni and 1 eV on V)", "starting_structure": "a calculated one from the Materials Project"}, "ground_state": {"method": "r²SCAN+U", "program": "dft", "energy_above_hull_meV_per_atom": 60, "magnetic_order": "ferromagnetic"}, "notes_on_the_results": {"notes": ["Electrons, whose edge lies at the zone-boundary point k = (0, 0.5, 0): 1.00 mₑ at 2° from c, 1.28 at 2° from a and 72 normal to the ac plane, with a harmonic mean of 1.66. Their density-of-states mass, that of one band with both spins which would hold as many carriers as all their valleys do, is 1.74 mₑ. At the edge's own wavevector, the next band of its spin lies 0.86 eV higher. Among the states within 0.1 eV of the edge, that vertical distance falls to about 0.75 eV. The other spin's edge lies about 0.85 eV higher.", "The gap of these bands, 0.46 eV, is well under HSE06's, 1.89, but HSE06 can overstate the gaps of such compounds, so either may be the nearer.", "The real crystal may be a metal, without these band edges.", "The remaining notes are on the crystal's structure and ground state.", "The crystal's relaxation began in space group R3 with 34 atoms in the primitive cell, and didn't keep that symmetry.", "The spins lie 8.2 Å or more apart and hardly couple, so they would be paramagnetic at all but the lowest temperatures."], "on_the_method": {"known_error": "We have no test on magnets or on bands as narrow as its holes', whose masses depend strongly on the functional and the U, and whose real carriers often hop as small polarons."}}, "run_times": {"this_property": ["r²SCAN+U single point with band energies, 6 runs (34 atoms, 5×5×5 k-mesh, spin-polarised): from 79 s (bands at 1 k-point) to 3.5 min (bands at 270 k-points) on 16 vCPUs (AMD EPYC), summing to 16 min.", "BoltzTraP2, band interpolation and Boltzmann transport (34 atoms, 7 bands, 603 irreducible k-points): 6 s on 4 vCPUs (Intel Xeon).", "Together these used 4.4 vCPU-hours."]}}